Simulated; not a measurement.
{"formula": "Ti8Se3", "space_group": "C2/m", "property": "plasma frequency and Fermi velocity", "method": {"name": "r²SCAN", "program": "The DFT code and BoltzTraP2 26.3.1", "known_error": "In our tests on 28 metals, its plasma frequencies missed the measured ones by 13% in the median and were mostly too high, most of all in the magnets Fe and FeSn, at 1.7 and 2.6 times the measured."}, "notes": ["BoltzTraP2 interpolated the bands from 1702 irreducible k-points. The sums over the Fermi surface are at 300 K, without spin–orbit coupling, averaged over magnetic domains. The plasma frequency is Drude's, unscreened. All electrons are taken to have one mean free path λ, which isn't calculated. Correlations that make electrons heavier are left out.", "These are the figures of the magnetic order that is given, and can change much with that order.", "The remaining notes are on the crystal's structure and ground state.", "r²SCAN can give a metal moments that are too large, or that the real one lacks, and can choose the wrong order."], "caution": "Some of these results are doubtful; see the notes after them.", "values": {"plasma_frequency_eV": 0.88, "rms_fermi_velocity_1e5_m_per_s": 0.87, "resistivity_times_mean_free_path_1e-16_ohm_m2": 61.1, "lowest_plasma_frequency_eV": 0.65, "highest_plasma_frequency_eV": 1.13, "resistivity_times_mean_free_path_along_best_axis_1e-16_ohm_m2": 39.7, "resistivity_times_mean_free_path_along_worst_axis_1e-16_ohm_m2": 98.2}, "structure": {"cell": {"a": 25.517, "b": 3.438, "c": 19.644, "beta": 122.16}, "sites": [["Ti", "4i", 0.0096, 0, 0.4166], ["Ti", "4i", 0.0122, 0, 0.9252], ["Ti", "4i", 0.0622, 0, 0.7871], ["Ti", "4i", 0.1508, 0, 0.6946], ["Ti", "4i", 0.1659, 0, 0.3471], ["Ti", "4i", 0.202, 0, 0.9637], ["Ti", "4i", 0.2379, 0, 0.5427], ["Ti", "4i", 0.2756, 0, 0.8953], ["Ti", "4i", 0.2911, 0, 0.3712], ["Ti", "4i", 0.3024, 0, 0.7449], ["Ti", "4i", 0.3312, 0, 0.1598], ["Ti", "4i", 0.3732, 0, 0.5674], ["Ti", "4i", 0.4036, 0, 0.0858], ["Ti", "4i", 0.4251, 0, 0.9325], ["Ti", "4i", 0.4344, 0, 0.4465], ["Ti", "4i", 0.4543, 0, 0.783], ["Se", "4i", 0.0541, 0, 0.3241], ["Se", "4i", 0.1076, 0, 0.1844], ["Se", "4i", 0.1304, 0, 0.5352], ["Se", "4i", 0.1332, 0, 0.0311], ["Se", "4i", 0.2583, 0, 0.2204], ["Se", "4i", 0.4289, 0, 0.3091]], "relaxed_in": "r²SCAN", "starting_structure": "a measured one from the Crystallography Open Database"}, "ground_state": {"method": "r²SCAN", "program": "dft", "energy_above_hull_meV_per_atom": 0, "magnetic_order": "antiferromagnetic"}, "notes_on_the_results": {"notes": ["The plasma frequency is 1.13 eV along b, 0.77 at 14° from the normal to the bc plane and 0.65 at 14° from c, with a root mean square of 0.88. On their own k-mesh, these sums have 0.65 states per eV and atom at the Fermi level.", "The resistivity times λ is 39.7 × 10⁻¹⁶ Ω m² along b, 73.0 at 15° from the normal to the bc plane and 98.2 at 15° from c, with a harmonic mean of 61.1.", "These figures aren't quite converged: between the two densest k-meshes that were used, the lowest, the middle and the highest plasma frequency differ by 0.03, 0.05 and 0.03 eV, and their root mean square by 4%.", "The remaining notes are on the crystal's structure and ground state.", "In its magnetic order, a distortion shifts atoms by up to 0.01 Å, which is averaged out in the structure that is given."]}, "run_times": {"this_property": ["r²SCAN single point with band energies, 27 runs (88 atoms, 72 k-points, spin-polarised): from 8.6 min (bands at 31 k-points) to 28 min (bands at 154 k-points) on 16 vCPUs (AMD EPYC), summing to 9.6 h.", "BoltzTraP2, band interpolation and Boltzmann transport, 5 runs (88 atoms): from 4 s (78 bands, 31 irreducible k-points) to 30 s (80 bands, 1,702 irreducible k-points) on 4 vCPUs (AMD EPYC), summing to 57 s.", "Together these used 154 vCPU-hours."]}}